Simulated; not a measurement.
{"formula": "ScZrIn2", "space_group": "P4/mmm", "property": "relaxed structure and formation energy", "method": {"name": "r²SCAN", "program": "dft", "known_error": "On alloys and other crystals with few anions or none in our tests, it missed measured formation enthalpies by 0.05 eV per atom and volumes by 1.5% on average. Its competing phases and elements may have used one too. Put on one zero, their energies agreed within 0.13 meV per atom in nine of ten, but about one magnetic run in fifty ended in another state."}, "notes": ["A learned potential took the relaxation's first steps, and DFT finished it. No distortion of lower symmetry was looked for, except any that an order of spins or orbitals brings, so the crystal may be unstable against one.", "The hull is built from a list of measured and predicted phases of these elements, in the same method. Most of those were relaxed by a learned potential and then loosely by DFT, which in a few left the potential's cell as it was.", "In our tests the cohesive energies of 22 transition metals missed by 0.4 eV per atom on average, and a compound carries its elements' errors in proportion.", "The states at the Fermi level are averaged over about 0.1 eV.", "The formation energy is relative to hcp Sc (ferromagnetic in r²SCAN, unlike the real metal; the moments lower that metal by about 40 meV per Sc atom), ω-Zr (lower in r²SCAN than its usual form) and tetragonal In.", "Our list of phases has no other structure of this formula, so none was compared.", "r²SCAN can give a metal moments that are too large, or that the real one lacks, and can choose the wrong order."], "caution": "Some of these results are doubtful; see the notes after them.", "structure": {"cell": {"a": 3.16, "c": 8.842}, "sites": [["Sc", "1a", 0, 0, 0], ["Zr", "1b", 0, 0, 0.5], ["In", "2h", 0.5, 0.5, 0.2495]], "relaxed_in": "r²SCAN", "before_relaxation": {"source": "a calculated one from the Alexandria database", "space_group": "P4/mmm", "cell": {"a": 3.183, "c": 8.802}, "sites": [["Sc", "1a", 0, 0, 0], ["Zr", "1b", 0, 0, 0.5], ["In", "2h", 0.5, 0.5, 0.2494]]}}, "values": {"formation_energy_eV_per_atom": -0.493, "energy_above_hull_meV_per_atom": 2, "cohesive_energy_eV_per_atom": 4.12, "band_gap_eV": 0.0, "states_at_fermi_level_per_eV_per_atom": 0.57, "unenhanced_sommerfeld_coefficient_mJ_per_K2_per_mol_of_atoms": 1.34, "density_g_per_cm3": 6.88, "volume_Å3_per_atom": 22.07, "magnetic_order": "ferromagnetic", "kind_of_order_is_decided_in_this_method": false, "net_moment_μB_per_formula_unit": 0.54, "dimensions_of_bonding": 3, "is_polar": false, "nearest_neighbours_Å": {"Sc–In": 3.14, "Zr–In": 3.15}, "neighbours": {"Sc": "8 In at 3.14 Å and 4 Sc at 3.16 Å [cuboctahedron]", "Zr": "8 In at 3.15 Å and 4 Zr at 3.16 Å [cuboctahedron]", "In": "4 Sc at 3.14 Å, 4 Zr at 3.15 Å and 4 In at 3.16 Å [cuboctahedron]"}, "lowest_mixture_of_other_formulas": [{"formula": "Sc4ZrIn5", "space_group": "P4/mmm", "share_of_atoms": 0.625, "formation_energy_eV_per_atom": -0.532, "structure_is_from": "Alexandria"}, {"formula": "ZrIn", "space_group": "P4/mmm", "share_of_atoms": 0.375, "formation_energy_eV_per_atom": -0.434, "structure_is_from": "the Materials Project"}], "energy_above_that_mixture_meV_per_atom": 2}, "notes_on_the_results": {"notes": ["The relaxed crystal is itself among the listed phases, one from Alexandria.", "The magnetic order is undecided, since the lowest states are too close to rank with confidence."]}, "run_times": {"relaxation_and_ground_state": ["The learned potential PET-MAD, first guess at the structure, which DFT may not use (4 atoms): 12 s on 4 vCPUs (Intel Xeon).", "r²SCAN single point, 11 runs: from 7 s (4 atoms, 100 k-points, spin-polarised) to 22 s (8 atoms, 300 k-points, spin-polarised, light settings) on 4 vCPUs (AMD EPYC), summing to 2.2 min.", "r²SCAN single point, 4 runs (spin-polarised): from 9 s (8 atoms, 400 k-points, light settings) to 23 s (8 atoms, 1,350 k-points) on 16 vCPUs (AMD EPYC), summing to 69 s.", "r²SCAN relaxation (4 atoms, 432 k-points, spin-polarised, 5 steps): 19 s on 4 vCPUs (AMD EPYC).", "r²SCAN relaxation, 2 runs (4 atoms, spin-polarised): 19 s (2,700 k-points, 4 steps) and 23 s (2,420 k-points, 5 steps) on 16 vCPUs (AMD EPYC).", "r²SCAN single point, 2 runs (8 atoms, spin-polarised, light settings): 19 s (243 k-points) and 25 s (294 k-points) on 4 vCPUs (AMD EPYC).", "r²SCAN single point (16 atoms, 192 k-points, spin-polarised, light settings): 27 s on 16 vCPUs (AMD EPYC).", "r²SCAN single point with band energies (4 atoms, 2,700 k-points, bands at 234 k-points, spin-polarised): 15 s on 16 vCPUs (AMD EPYC).", "Together these used 55 vCPU-minutes."]}}